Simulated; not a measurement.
{"material": "amorphous Co₇₅B₂₀Ta₅", "nominal_atomic_percent": {"B": 20.0, "Co": 75.0, "Ta": 5.0}, "how_its_cells_were_made": "The learned potential PET-OMat-S 1.0 cooled 4 melts of about 100 atoms (starting temperature 2400 to 2600 K) at 66 to 73 K/ps, with its pressure corrected to DFT's, to 45% of their starting temperature, and then to 300 K in a few ps. VASP, in r²SCAN at one k-point, with collinear spin from a ferromagnetic start, then relaxed each glass's atoms and volume at 0 K. So fast a quench leaves more disorder than a real glass has, and the composition may really crystallise or unmix.", "cell": "Number 2 of 4. One cell's values scatter about the glass's.", "atoms_in_the_cell": {"B": 20, "Co": 75, "Ta": 5}, "structure": {"method": "A learned potential's quench, relaxed in r²SCAN by VASP.", "cubic_cell_side_angstrom": 10.02, "positions_angstrom": {"B": [[3.37, 1.8, 9.29], [5.71, 5.64, 0.85], [0.72, 9.77, 8.51], [7.7, 6.74, 1.82], [7.7, 0.28, 2.98], [3.82, 3.22, 2.19], [0.41, 4.83, 2.6], [7.31, 3.46, 0.18], [8.26, 9.19, 7.71], [8.62, 7.37, 0.27], [7.32, 4.32, 6.99], [3.36, 5.55, 4.02], [2.62, 2.48, 6.39], [4.97, 7.06, 1.64], [5.79, 0.83, 6.43], [5.82, 6.85, 8.59], [6.69, 3.71, 3.37], [8.4, 3.36, 4.12], [4.59, 0.37, 9.55], [0.34, 2.95, 9.04]], "Co": [[6.28, 8.44, 7.22], [8.64, 9.16, 4.31], [7.95, 7.08, 8.49], [0.48, 8.59, 0.29], [8.11, 1.75, 9.85], [2.0, 0.06, 1.79], [4.37, 8.88, 1.01], [8.77, 1.41, 4.43], [6.56, 6.12, 6.87], [0.79, 0.52, 3.87], [4.15, 7.4, 3.42], [0.14, 9.96, 6.25], [8.38, 7.9, 6.22], [9.83, 6.45, 1.59], [1.71, 1.51, 7.88], [1.39, 6.13, 6.96], [4.2, 9.87, 3.17], [6.68, 2.47, 5.1], [5.33, 4.03, 6.41], [8.51, 3.86, 8.55], [3.77, 3.71, 0.18], [5.85, 3.78, 1.51], [4.73, 3.92, 4.0], [4.13, 6.45, 7.37], [8.48, 9.43, 9.59], [9.05, 5.67, 6.7], [2.45, 0.6, 5.58], [2.19, 3.99, 3.39], [0.03, 8.01, 7.9], [4.1, 0.75, 7.59], [4.39, 1.88, 5.38], [2.18, 7.36, 8.93], [2.24, 8.83, 7.13], [7.28, 4.88, 4.96], [8.41, 8.61, 1.84], [6.79, 2.41, 7.58], [4.23, 6.43, 9.84], [4.41, 8.53, 8.61], [2.56, 9.85, 9.52], [8.36, 4.67, 2.6], [0.12, 2.82, 3.02], [6.21, 5.89, 2.96], [0.85, 3.78, 7.29], [6.51, 7.63, 4.9], [1.57, 6.33, 3.46], [5.53, 2.26, 9.52], [1.77, 4.93, 1.01], [7.74, 2.29, 2.31], [2.83, 6.94, 5.45], [6.29, 0.17, 4.43], [6.43, 0.25, 8.51], [0.08, 4.62, 4.74], [0.49, 1.15, 9.97], [7.74, 5.41, 0.35], [0.95, 2.43, 5.3], [7.73, 0.41, 6.32], [2.86, 4.41, 5.75], [2.32, 8.79, 4.07], [2.82, 1.77, 3.44], [9.45, 0.69, 1.89], [2.63, 5.01, 8.6], [9.27, 1.45, 7.84], [3.92, 1.39, 1.21], [5.91, 4.64, 8.92], [3.93, 5.31, 2.09], [0.59, 7.77, 5.4], [5.4, 1.89, 3.05], [8.79, 3.15, 6.17], [4.97, 5.99, 5.19], [6.47, 7.68, 0.31], [6.29, 8.4, 2.76], [0.45, 8.46, 2.83], [1.83, 2.55, 1.25], [3.76, 3.18, 7.83], [9.54, 3.52, 0.8]], "Ta": [[0.1, 5.7, 9.2], [8.81, 6.71, 3.92], [2.38, 7.47, 1.42], [4.41, 8.92, 5.67], [6.41, 0.38, 1.1]]}}, "density": {"method": "The volume that VASP's r²SCAN gave after the learned potential's quench.", "known_error": "Against 31 measured amorphous metals it was 3% high on average, and its root-mean-square error in a change was 9%.", "g_per_cm3": 9.15}}